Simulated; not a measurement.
{"material": "amorphous SiO₂/largely crystalline HfO₂ with an oxide layer of 75% Ta and 25% Ga", "family": "dipole layers between amorphous silica and largely crystalline hafnia", "design": {"dopant": "Ga", "codopant": "Ta", "share": 75}, "added_cations_1e14_per_cm2": {"Ga": 1.81, "Ta": 5.44}, "method": "Learned potentials made this structure. NEP89 quenched the two films, and PET-MAD relaxed them, and then, with every mass set to 25 u, melted the middle of the stack at 5000 K, held it at 3200 K for 4.5 ps, cooled it to 1400 K in 9 ps and then to 100 K, and relaxed it. r²SCAN at 500 eV (PAW, Γ point, dipole correction) then relaxed it for up to 12 steps, towards 0.12 eV/Å. Atoms tagged 0 stayed where the potentials put them, and those tagged 2 moved as one body. The undoped stacks' and crystalline oxides' values were calculated beforehand in the DFT code, with the same PAW files. A threshold shift is the vacuum step of a blank, which is the same stack with a layer of HfO₂, less this stack's.", "check_against_measurements": "This method missed its check: for six elements, differences between mean shifts were 0.32 V off, where 0.25 was allowed and predicting no change gives 0.44. That supports a large change's direction, and not its size. The other quantities are unchecked. No measured shift was compared for Ga.", "limits": "There is no silicon channel, gate metal or fixed charge, and the layer was put at the interface by hand. The potentials have no explicit long-range electrostatics. PET-MAD's energies favour large dipoles more than r²SCAN's do, so it probably exaggerates differences between layers. The slab's free faces can set its gap. The melt's height is fixed by an assumed volume for each oxide, which the added thickness mostly repeats.", "note": "This is one small glass. Its step scatters from glass to glass by 0.6 to 1.2 V, depending on the layer, so only the mean of many is a prediction. A state's shares are as the DFT code divides it among the atoms, and another division would give other shares.", "zero_of_the_shifts": "The blank only adds HfO₂ to HfO₂, which should shift nothing, yet its vacuum step lies 0.26 ± 0.05 V from that of the stack with no layer, for an unknown cause. So the zero of these shifts is unsure by about that much, and those from the blank were mostly more negative than the measured ones. This layer's mean shift is negative from the blank and positive from the stack with no layer, so the calculation doesn't show which way it moves a threshold.", "threshold_shift_of_all_cells_V": {"mean": -0.124, "standard_error": 0.075, "cells": 127, "mean_from_the_stack_with_no_layer": 0.145}, "r2SCAN": {"vacuum_step_hafnia_less_silica_eV": -2.04, "slab_gap_eV": 4.078, "highest_filled_state_shares": {"O": 0.97, "Si": 0.0, "Hf": 0.01, "Ta": 0.01, "Ga": 0.01}, "lowest_empty_state_shares": {"O": 0.33, "Si": 0.0, "Hf": 0.11, "Ta": 0.56, "Ga": 0.0}, "threshold_shift_V": 0.041, "largest_force_left_eV_per_angstrom": 0.073, "dopants": {"Ga": {"effective_coordination_number": 3.86, "oxygen_bond_angstrom": 1.827, "share_of_its_oxygens_on_Si": 0.12, "share_of_its_oxygens_on_Hf": 0.5}, "Ta": {"effective_coordination_number": 4.7, "oxygen_bond_angstrom": 1.914, "share_of_its_oxygens_on_Si": 0.15, "share_of_its_oxygens_on_Hf": 0.58}}, "Si_O_Si_bridges": 45, "oxygens_on_one_Si": 6, "O_O_bonds": 0}, "HSE06_on_that_structure": {"vacuum_step_hafnia_less_silica_eV": -2.192, "slab_gap_eV": 5.232}, "structure_from_the_learned_potentials": {"cell_angstrom": [10.5, 10.5, 29.0], "elements": "O O O O Si O O Si O O O Si O O Si O O Si O O O O O O O O O O Si O Si O Si O O Si O Si O O O O Si O Si O O Si O O Si Si Si O O Si O O O O O Si Si O Si Si O Si Si Si O O O O O O O O O O O Hf Hf O Hf Hf O O O O O O O O O O O O O Hf O Hf O Hf O O O Hf O O O O Hf O O O O O Hf O Hf O Hf Hf Hf Hf Hf Hf Hf Hf O O O Hf Hf O O Hf O O O Hf O Hf Ta Ta O Ta O O O O Ta Ga O O O O O Ta O O O O O Ta Ga O O O", "tags": "10111101010011110011001101001001100010001001010101010111000000010100100111211111222121211122212122222212121112221111221211211111212212222222111211111111111111111111111111", "positions_angstrom": [[1.28, 1.954, 9.667], [8.316, 8.392, 5.239], [5.266, 3.934, 11.485], [0.967, 1.158, 12.076], [1.534, 2.368, 11.224], [8.88, 5.125, 12.068], [6.318, 6.711, 5.06], [4.636, 2.47, 11.239], [1.421, 1.264, 5.314], [6.132, 10.342, 10.148], [6.534, 1.057, 5.739], [5.37, 5.598, 5.752], [3.647, 10.016, 9.836], [4.32, 5.398, 9.561], [8.644, 9.111, 11.355], [0.695, 3.709, 11.561], [9.181, 1.003, 5.38], [1.27, 0.757, 8.611], [7.577, 10.085, 12.154], [9.077, 2.638, 12.655], [0.269, 9.429, 5.515], [5.67, 9.144, 5.547], [8.317, 7.634, 11.915], [3.128, 7.566, 8.697], [2.613, 5.385, 7.355], [6.647, 5.997, 10.767], [7.86, 4.992, 7.916], [8.038, 2.604, 7.097], [5.14, 5.466, 10.978], [3.978, 0.631, 5.515], [2.709, 4.539, 5.971], [9.093, 6.282, 9.742], [2.6, 8.797, 9.664], [3.137, 3.019, 6.268], [5.168, 0.045, 7.812], [8.206, 8.943, 8.139], [1.3, 9.695, 9.184], [0.126, 0.5, 5.898], [1.202, 4.577, 5.378], [2.591, 0.856, 7.684], [3.072, 2.597, 11.612], [9.595, 8.329, 7.56], [6.825, 8.054, 5.821], [4.373, 6.438, 12.073], [2.78, 1.459, 6.183], [4.696, 1.967, 9.677], [8.992, 4.563, 5.577], [8.213, 6.256, 11.119], [10.44, 6.802, 5.586], [5.443, 1.363, 12.12], [10.389, 5.257, 6.059], [0.516, 10.313, 12.82], [3.793, 6.082, 8.196], [10.2, 9.419, 11.719], [9.251, 3.727, 9.895], [6.016, 10.371, 11.763], [3.939, 5.173, 5.083], [8.042, 10.459, 7.573], [7.034, 8.044, 7.45], [0.086, 0.824, 7.51], [4.993, 6.322, 7.152], [9.786, 8.22, 5.945], [7.77, 4.099, 6.567], [8.395, 9.057, 9.744], [9.235, 4.966, 8.786], [4.874, 0.387, 9.314], [6.305, 4.276, 5.908], [5.329, 0.082, 6.189], [9.552, 3.734, 11.557], [7.97, 1.132, 6.462], [10.423, 5.112, 7.694], [2.475, 8.24, 11.195], [4.061, 1.732, 18.472], [9.606, 3.626, 20.279], [5.726, 7.023, 23.886], [10.231, 7.049, 20.282], [7.046, 3.516, 19.362], [4.677, 3.45, 20.347], [4.571, 10.396, 20.187], [9.586, 5.55, 18.24], [8.488, 1.771, 22.123], [1.768, 8.768, 23.512], [4.354, 0.02, 22.413], [4.624, 8.736, 18.044], [9.602, 3.521, 22.413], [6.11, 5.256, 19.89], [5.766, 5.266, 21.93], [2.224, 5.512, 19.066], [7.365, 5.264, 17.303], [6.969, 1.792, 14.501], [8.167, 7.017, 23.938], [2.916, 0.019, 23.937], [3.239, 5.27, 22.124], [2.241, 8.473, 19.118], [0.475, 7.021, 23.884], [1.449, 0.418, 19.145], [5.726, 3.519, 23.888], [0.518, 8.767, 21.927], [2.916, 3.519, 23.94], [1.767, 5.269, 23.512], [8.167, 0.018, 23.936], [7.02, 8.768, 23.513], [9.296, 3.151, 16.043], [1.768, 1.767, 23.512], [4.616, 7.04, 20.196], [0.516, 5.27, 21.926], [2.676, 10.227, 16.572], [0.369, 8.921, 19.753], [7.145, 6.94, 19.501], [3.239, 1.77, 22.124], [8.49, 8.768, 22.123], [8.487, 5.27, 22.122], [8.392, 7.179, 17.382], [5.418, 3.494, 16.081], [9.487, 8.958, 18.237], [9.845, 7.306, 15.922], [8.167, 3.521, 23.94], [5.766, 1.761, 21.93], [3.446, 6.95, 18.362], [0.516, 1.76, 21.928], [3.203, 3.582, 18.885], [9.832, 0.033, 20.401], [7.019, 1.767, 23.514], [6.006, 8.729, 19.695], [3.188, 10.305, 18.42], [0.403, 5.162, 19.79], [0.224, 1.848, 19.818], [8.665, 3.706, 18.004], [4.353, 3.52, 22.416], [5.805, 1.665, 19.628], [2.916, 7.019, 23.938], [5.767, 8.767, 21.93], [1.988, 7.241, 13.804], [9.604, 0.02, 22.411], [7.019, 5.269, 23.514], [3.239, 8.769, 22.123], [0.476, 3.521, 23.882], [4.354, 7.021, 22.413], [5.726, 0.02, 23.886], [0.475, 0.019, 23.884], [1.057, 1.824, 15.184], [8.955, 1.727, 14.48], [0.314, 3.326, 18.091], [9.604, 7.02, 22.411], [8.178, 0.053, 17.884], [0.901, 3.336, 16.233], [4.698, 5.057, 18.45], [5.604, 1.645, 15.718], [6.538, 1.366, 17.634], [4.682, 6.646, 16.66], [7.054, 8.834, 17.777], [4.455, 8.138, 14.527], [5.541, 8.357, 16.057], [2.454, 0.514, 14.962], [1.941, 9.854, 13.565], [0.868, 4.903, 15.168], [9.054, 1.643, 18.549], [3.987, 1.496, 14.812], [7.115, 7.44, 15.74], [1.032, 6.761, 15.348], [9.921, 0.112, 13.947], [1.743, 3.252, 20.148], [2.08, 7.039, 16.782], [7.074, 0.002, 19.742], [4.919, 9.277, 12.272], [3.549, 7.997, 12.788], [5.632, 5.094, 16.751], [5.685, 10.194, 15.847], [2.61, 3.527, 16.926], [8.579, 0.379, 16.164]]}, "structure_after_r2SCAN": {"cell_angstrom": [10.5, 10.5, 29.0], "elements": "O O O O Si O O Si O O O Si O O Si O O Si O O O O O O O O O O Si O Si O Si O O Si O Si O O O O Si O Si O O Si O O Si Si Si O O Si O O O O O Si Si O Si Si O Si Si Si O O O O O O O O O O O Hf Hf O Hf Hf O O O O O O O O O O O O O Hf O Hf O Hf O O O Hf O O O O Hf O O O O O Hf O Hf O Hf Hf Hf Hf Hf Hf Hf Hf O O O Hf Hf O O Hf O O O Hf O Hf Ta Ta O Ta O O O O Ta Ga O O O O O Ta O O O O O Ta Ga O O O", "tags": "10111101010011110011001101001001100010001001010101010111000000010100100111211111222121211122212122222212121112221111221211211111212212222222111211111111111111111111111111", "positions_angstrom": [[1.28, 1.946, 9.672], [8.316, 8.392, 5.239], [5.267, 3.886, 11.479], [1.021, 1.032, 12.034], [1.534, 2.308, 11.236], [8.82, 4.979, 12.07], [6.318, 6.711, 5.06], [4.624, 2.427, 11.236], [1.421, 1.264, 5.314], [6.124, 10.316, 10.134], [6.534, 1.057, 5.739], [5.37, 5.598, 5.752], [3.637, 9.995, 9.824], [4.323, 5.356, 9.534], [8.623, 9.013, 11.327], [0.654, 3.61, 11.611], [9.181, 1.003, 5.38], [1.27, 0.757, 8.611], [7.568, 9.997, 12.144], [9.03, 2.426, 12.5], [0.269, 9.429, 5.515], [5.67, 9.144, 5.547], [8.351, 7.545, 11.946], [3.151, 7.572, 8.638], [2.613, 5.385, 7.355], [6.65, 5.95, 10.76], [7.86, 4.992, 7.916], [8.038, 2.604, 7.097], [5.144, 5.407, 10.941], [3.978, 0.631, 5.515], [2.709, 4.539, 5.971], [9.115, 6.24, 9.788], [2.592, 8.784, 9.59], [3.137, 3.019, 6.268], [5.168, 0.045, 7.812], [8.206, 8.943, 8.139], [1.296, 9.689, 9.144], [0.126, 0.5, 5.898], [1.202, 4.577, 5.378], [2.591, 0.856, 7.684], [3.064, 2.567, 11.63], [9.595, 8.329, 7.56], [6.825, 8.054, 5.821], [4.349, 6.378, 11.996], [2.78, 1.459, 6.183], [4.678, 1.946, 9.674], [8.992, 4.563, 5.577], [8.21, 6.165, 11.146], [10.44, 6.802, 5.586], [5.423, 1.304, 12.098], [10.389, 5.257, 6.059], [0.566, 10.126, 12.646], [3.793, 6.082, 8.196], [10.208, 9.322, 11.524], [9.261, 3.686, 9.85], [6.003, 10.312, 11.743], [3.939, 5.173, 5.083], [8.042, 10.459, 7.573], [7.034, 8.044, 7.45], [0.086, 0.824, 7.51], [4.993, 6.322, 7.152], [9.786, 8.22, 5.945], [7.77, 4.099, 6.567], [8.309, 8.971, 9.741], [9.235, 4.966, 8.786], [4.864, 0.37, 9.309], [6.305, 4.276, 5.908], [5.329, 0.082, 6.189], [9.514, 3.614, 11.505], [7.97, 1.132, 6.462], [10.423, 5.112, 7.694], [2.428, 8.163, 11.08], [4.086, 1.384, 18.141], [9.607, 3.267, 19.994], [5.722, 6.66, 23.591], [10.221, 6.688, 19.988], [7.048, 3.166, 19.14], [4.662, 3.1, 20.054], [4.556, 10.058, 19.915], [9.573, 5.196, 17.949], [8.485, 1.408, 21.829], [1.765, 8.405, 23.217], [4.351, -0.344, 22.118], [4.622, 8.386, 17.808], [9.599, 3.158, 22.118], [6.101, 4.92, 19.594], [5.763, 4.903, 21.635], [2.229, 5.157, 18.824], [7.321, 4.927, 17.106], [6.948, 1.423, 14.296], [8.164, 6.654, 23.643], [2.913, -0.344, 23.642], [3.236, 4.906, 21.83], [2.249, 8.123, 18.864], [0.472, 6.658, 23.589], [1.441, 0.05, 18.874], [5.722, 3.156, 23.593], [0.515, 8.404, 21.632], [2.913, 3.156, 23.645], [1.764, 4.906, 23.217], [8.164, -0.345, 23.641], [7.017, 8.405, 23.218], [9.271, 2.817, 15.787], [1.765, 1.404, 23.217], [4.611, 6.677, 19.92], [0.513, 4.906, 21.631], [2.639, 9.846, 16.345], [0.37, 8.556, 19.47], [7.143, 6.61, 19.269], [3.236, 1.407, 21.829], [8.487, 8.405, 21.828], [8.484, 4.907, 21.827], [8.383, 6.823, 17.114], [5.441, 3.199, 15.814], [9.498, 8.59, 17.953], [9.796, 6.976, 15.655], [8.164, 3.157, 23.645], [5.763, 1.398, 21.635], [3.413, 6.594, 18.092], [0.512, 1.397, 21.633], [3.207, 3.236, 18.589], [9.807, -0.337, 20.096], [7.016, 1.404, 23.219], [6.002, 8.378, 19.443], [3.186, 9.958, 18.174], [0.395, 4.8, 19.492], [0.232, 1.486, 19.53], [8.64, 3.341, 17.748], [4.35, 3.157, 22.121], [5.81, 1.341, 19.35], [2.913, 6.655, 23.643], [5.764, 8.404, 21.635], [1.938, 7.043, 13.608], [9.601, -0.343, 22.116], [7.016, 4.906, 23.219], [3.236, 8.406, 21.828], [0.473, 3.158, 23.587], [4.351, 6.658, 22.118], [5.723, -0.343, 23.591], [0.472, -0.344, 23.589], [1.095, 1.513, 14.979], [8.917, 1.411, 14.268], [0.297, 3.01, 17.814], [9.601, 6.656, 22.116], [8.214, -0.313, 17.661], [0.889, 3.046, 15.96], [4.685, 4.716, 18.157], [5.605, 1.344, 15.538], [6.606, 1.111, 17.402], [4.638, 6.333, 16.392], [7.055, 8.488, 17.539], [4.362, 7.972, 14.413], [5.533, 8.056, 15.879], [2.478, 0.217, 14.786], [2.01, 9.615, 13.33], [0.827, 4.586, 14.856], [9.075, 1.304, 18.278], [3.994, 1.188, 14.627], [7.073, 7.084, 15.507], [0.985, 6.442, 15.09], [9.991, -0.17, 13.807], [1.746, 2.878, 19.835], [2.017, 6.656, 16.549], [7.056, -0.335, 19.469], [4.901, 9.212, 12.23], [3.486, 7.935, 12.671], [5.616, 4.807, 16.456], [5.65, 9.905, 15.748], [2.595, 3.258, 16.646], [8.57, 0.026, 15.941]]}, "run_times": ["melt and quench of 2 cells with the learned potential PET-MAD, 64 runs (170 atoms): 2,412 to 5,219 s each on 4 vCPUs (AMD EPYC, Intel Xeon).", "r²SCAN relaxation, 128 runs (170 atoms): 120 to 754 s each on 16 vCPUs (AMD EPYC, Intel Xeon).", "HSE06 single point, 4 runs (170 atoms): 473 to 785 s each on 16 vCPUs (AMD EPYC, Intel Xeon)."]}